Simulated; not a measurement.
{"formula": "LaGaO3", "space_group": "Pnma", "property": "how the gap and the moments change with volume and pressure", "method": {"name": "a calculation under pressure, starting from the crystal as relaxed in AM05", "program": "VASP 6.6.1", "run_in": "AM05", "as_run": ["VASP calculated the response to pressure, in AM05."], "in_general": "The crystal is held at 2% less and more volume, or 1% if its gap is narrow, with its shape and atoms relaxed, in the ground state's own method and magnetic order. The gap is that method's own, and not a hybrid's. No slope counts where the two sides differ widely, as when another band edge or spin state takes over. Our DFT code or VASP gives each cell's forces, stress, moments and levels. Our DFT code relaxes the atoms, and our own scripts do so for VASP, whose stress they correct for its cutoff. They also choose the cells and take differences."}, "structure": {"cell": {"a": 5.51, "b": 7.78, "c": 5.501}, "sites": [["La", "4c", 0.0301, 0.25, 0.4927], ["Ga", "4a", 0, 0, 0], ["O", "4c", -0.0132, 0.25, 0.9252], ["O", "8d", 0.2186, 0.5404, 0.7195]], "relaxed_in": "AM05", "starting_structure": "a measured one from the Crystallography Open Database"}, "values": {"gap's_slope_with_the_logarithm_of_the_volume_in_eV": -10.23, "gap's_slope_with_pressure_in_meV_per_GPa": 61.2, "least_direct_gap's_slope_with_the_logarithm_of_the_volume_in_eV": -10.42, "growth_of_the_moments_for_1%_more_volume_in_%": null, "bulk_modulus_under_hydrostatic_pressure_in_GPa": 167}, "notes_on_the_results": {"notes": ["VASP calculated the response to pressure, in AM05.", "Under pressure: with 2% less and more volume (steps of 0.02 in ln V), and the shape and atoms relaxed, the pressure changes by +3.57 and −3.11 GPa, which is a bulk modulus of 167 GPa. Each 1% of volume changes a by 0.43%, b by 0.35% and c by 0.22%.", "The AM05 gap changes by +206 meV when squeezed and by −203 meV when stretched, so dE/d ln V is −10.23 eV and dE/dP is 61.2 meV per GPa.", "The least direct gap changes by +210 meV when squeezed and by −207 meV when stretched, so its dE/d ln V is −10.42 eV and its dE/dP is 62.4 meV per GPa."]}, "run_times": {"this_calculation": ["The learned potential PET-OMat, finite-difference Hessian to precondition DFT's relaxation, 6 runs (20 atoms): 10 to 11 s each on 4 vCPUs (AMD EPYC), summing to 64 s.", "VASP, AM05 relaxation in a fixed cell, 6 runs (20 atoms, 150 k-points): from 2.8 min to 7.3 min (both of those: 2 steps) on 32 vCPUs, summing to 31 min.", "VASP, AM05 single point with band energies, 3 runs (20 atoms, 36 k-points): from 2.5 min (bands at 41 k-points) to 3.4 min (bands at 55 k-points) on 32 vCPUs, summing to 8.9 min.", "Together these used 22 vCPU-hours."]}}